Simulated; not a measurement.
{"formula": "Ti3SiC2", "space_group": "P6_3/mmc", "property": "the elastic constants, and the bulk, shear and Young's moduli", "method": {"name": "small strains, starting from the crystal as relaxed in rVV10", "program": "VASP 6.6.1", "run_in": "rVV10", "as_run": ["VASP strained the relaxed crystal, in rVV10."], "in_general": "The cell is strained slightly along each independent direction, its atoms are relaxed, and the elastic constants are read from the stresses, in the ground state's own method and magnetic order. The moduli are Hill's means for a dense polycrystal at 0 K. They say how a perfect crystal gives at first, and nothing of when it yields or breaks. Our DFT code, VASP or ABINIT gives the forces and stresses, and our own scripts fit the constants to them. Outside our DFT code they also relax the atoms, and they correct VASP's stress for its cutoff."}, "notes": ["VASP strained the relaxed crystal, in rVV10."], "values": {"bulk_modulus_in_GPa": 179, "shear_modulus_in_GPa": 135, "Young's_modulus_in_GPa": 324}, "structure": {"cell": {"a": 3.09, "c": 17.755}, "sites": [["Ti", "2a", 0, 0, 0], ["Ti", "4f", "1/3", "2/3", 0.1353], ["Si", "2b", 0, 0, 0.25], ["C", "4f", "1/3", "2/3", 0.5726]], "relaxed_in": "rVV10", "starting_structure": "a measured one from the Crystallography Open Database"}, "notes_on_the_results": {"notes": ["Elastic constants in GPa (atoms relaxed under strains of about 2%, x along a and y in the plane of a and b): C₁₁ = 351, C₁₂ = 85.1, C₁₃ = 98.9, C₃₃ = 341, C₄₄ = 146.", "A polycrystal, by Hill's mean: bulk modulus 179 GPa, shear modulus 135 GPa, Young's modulus 324 GPa, Poisson's ratio 0.20."]}, "run_times": {"this_calculation": ["The learned potential PET-OMat, finite-difference Hessian to precondition DFT's relaxation, 4 runs (12 atoms): 6 to 7 s each on 4 vCPUs (AMD EPYC), summing to 27 s.", "VASP, rVV10 relaxation in a fixed cell for the elastic constants, 4 runs (12 atoms, 1,444 k-points, 3 steps): 7.0 to 24 min each on 16 vCPUs (AMD EPYC), summing to 62 min.", "Together these used 16 vCPU-hours."]}}